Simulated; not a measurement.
{"material": "amorphous Si₆₁Sr₂₁Al₁₈ oxynitride with 50% N", "family": "silicate glasses and oxynitrides", "design": {"base": "Si", "second": "Sr", "second_percent": 21, "third": "Al", "third_percent": 18, "fourth": null, "fourth_percent": 0, "nitrogen": 50}, "nominal_atomic_percent": {"Al": 7.63, "N": 28.81, "O": 28.81, "Si": 25.85, "Sr": 8.9}, "method": "One cell of this glass, which learned potentials quenched from the melt and DFT then relaxed. One cell's values scatter about the glass's. Springs kept the hot anions from pairing. So fast a quench leaves more disorder than a real glass has, and the composition may really crystallise or unmix. VASP then calculated the cells in r²SCAN+rVV10 at one k-point, without spin. A cell counts as relaxed if no force is over 0.15 eV/Å. A learned potential proposes how the ions follow a strain or a field, and directions in which it slides are pinned. That can leave one cell's modulus a fifth too high. The moduli are Voigt's averages, an upper bound. Neighbours are counted within 1.32 times the cation's usual distance to its three nearest anions, and their means are over the cations. The mean bond length averages each kind of bond's median. The formation energy is from the elements' crystals and molecules, whose runs had their own cutoff and k-meshes, with no correction. The electrons' responses are plain r²SCAN's. The spectrum is of independent electrons on a finer mesh, with the empty bands raised by HSE06's shift. Tauc's line is fitted where α is 30,000 to 200,000 per cm, and no gap is given where it ends well below the cells' lowest transitions. The index is at 633 nm, from ε∞ in a finite field, with that spectrum's dispersion.", "check_against_measurements": {"summary": "Against measurements on dense films and bulk glasses of oxides and oxynitrides, this method's mean error, and its root-mean-square error in a change, were: density 1% low and 5% (45 cases); Young's modulus 18% low and 21% (29 cases); index 1% high and 3% (34 cases); dielectric constant κ 3% low and 37% (76 cases); Tauc gap 13% low and 23% (31 cases, and 1 with no value). Over amorphous materials of all sorts, they were 1% high and 2% for 50 bond lengths, and 1% high and 13% for 53 coordination numbers. No formation energy or thermal conductivity was compared.", "properties": {"density": {"bar": "met", "least_change_taken_as_resolved": "12%"}, "Young's modulus": {"bar": "missed, with an error in a change of 21% (23% among films), against a bar of 11% and 64% for predicting no change", "least_change_taken_as_resolved": "26%"}, "refractive index": {"bar": "missed, with an error in a change of 4.1% among films, against a bar of 3.5% and 19% for predicting no change", "least_change_taken_as_resolved": "7%"}, "dielectric constant κ": {"bar": "missed, with an error in a change of 37% (45% among films), against a bar of 15% and 90% for predicting no change", "least_change_taken_as_resolved": "45%"}, "Tauc gap": {"bar": "missed, with an error in a change of 23%, against a bar of 9% and 39% for predicting no change", "least_change_taken_as_resolved": "26%"}, "mean bond length": {"bar": "missed, with an error in a change of 2.7% among films, against a bar of 2% and 22% for predicting no change", "least_change_taken_as_resolved": "4%"}, "mean coordination number": {"bar": "missed, with an error in a change of 13% (15% among films), against a bar of 10% and 69% for predicting no change", "least_change_taken_as_resolved": "17%"}}}, "atoms_in_the_cell": {"Al": 8, "N": 30, "O": 30, "Si": 27, "Sr": 9}, "density_g_per_cm3": 3.291, "youngs_modulus_gpa": 112.061, "mean_coordination": 4.591, "mean_bond_length_angstrom": 2.031, "formation_energy_ev_per_atom": -2.105, "bulk_modulus_gpa": 81.083, "shear_modulus_gpa": 44.13, "failures": [], "structure_from_the_learned_potential": {"cubic_cell_side_angstrom": 11.047, "positions_angstrom": {"Al": [[4.685, 7.128, 7.915], [6.16, 4.36, 8.153], [1.991, 6.234, 3.725], [6.538, 1.368, 1.691], [6.381, 3.493, 3.934], [5.166, 5.281, 0.174], [10.68, 9.909, 7.465], [1.46, 8.373, 8.784]], "N": [[0.777, 5.411, 2.642], [6.543, 4.753, 10.071], [0.402, 9.787, 9.28], [9.185, 6.453, 3.306], [6.974, 9.023, 1.402], [6.357, 2.08, 9.456], [9.445, 1.574, 4.895], [10.341, 2.963, 1.797], [2.543, 4.245, 9.484], [0.883, 0.246, 3.735], [0.607, 7.341, 4.326], [0.712, 2.593, 5.357], [10.353, 3.026, 7.388], [7.956, 3.933, 3.119], [9.958, 5.554, 8.588], [2.305, 2.174, 7.557], [0.999, 8.44, 7.001], [7.619, 2.555, 0.836], [1.207, 6.819, 9.774], [3.571, 2.052, 10.022], [5.685, 6.492, 1.605], [5.944, 6.021, 7.23], [4.117, 3.927, 0.93], [5.014, 10.775, 9.175], [4.723, 4.419, 3.587], [7.545, 0.413, 2.974], [10.366, 5.34, 0.345], [0.322, 0.404, 6.674], [9.885, 9.214, 5.755], [5.284, 7.0, 4.517]], "O": [[8.91, 3.138, 9.713], [6.799, 2.178, 5.096], [7.454, 7.896, 6.026], [9.72, 4.523, 5.195], [9.69, 7.756, 10.166], [4.265, 8.294, 6.667], [10.86, 8.056, 1.858], [7.622, 10.679, 5.632], [4.477, 8.856, 0.335], [9.463, 10.435, 11.026], [7.829, 4.04, 7.58], [5.361, 0.73, 0.629], [3.201, 8.883, 4.469], [5.582, 8.093, 9.127], [1.316, 0.352, 1.151], [3.258, 10.677, 2.629], [1.455, 3.412, 0.64], [7.258, 5.33, 4.99], [3.962, 0.295, 5.175], [8.082, 9.018, 3.731], [3.331, 6.72, 2.709], [3.067, 8.937, 9.264], [3.11, 6.373, 8.069], [5.499, 2.271, 2.816], [4.614, 3.505, 7.677], [9.035, 9.653, 8.433], [5.483, 9.772, 3.572], [2.829, 6.311, 5.311], [2.869, 2.222, 2.801], [3.893, 6.303, 10.54]], "Si": [[5.082, 1.157, 10.129], [0.238, 8.343, 5.544], [3.336, 3.0, 8.574], [2.9, 3.365, 10.939], [6.435, 6.551, 5.708], [9.914, 9.428, 9.874], [2.669, 5.927, 9.569], [0.23, 4.349, 1.384], [8.651, 5.144, 4.098], [0.122, 0.954, 4.991], [4.792, 6.1, 3.107], [4.183, 3.205, 2.424], [2.002, 0.721, 2.565], [8.747, 3.189, 1.871], [6.946, 9.836, 2.869], [7.309, 3.16, 10.307], [9.265, 4.015, 8.35], [10.636, 6.227, 10.018], [0.748, 2.043, 7.053], [5.643, 8.128, 1.172], [4.603, 9.27, 9.724], [3.848, 7.613, 5.265], [10.765, 6.816, 2.923], [8.274, 9.15, 5.326], [10.102, 3.026, 5.627], [3.992, 10.251, 4.017], [7.83, 1.001, 4.618]], "Sr": [[7.937, 7.158, 8.422], [1.994, 8.823, 0.893], [8.378, 6.749, 1.068], [10.033, 10.33, 2.313], [7.244, 0.363, 8.053], [10.897, 1.537, 10.713], [2.986, 10.575, 7.262], [0.943, 5.612, 6.941], [3.502, 2.631, 5.387]]}}, "structure_relaxed_by_dft": {"cubic_cell_side_angstrom": 11.035, "positions_angstrom": {"Al": [[4.687, 7.133, 7.925], [6.164, 4.375, 8.137], [1.991, 6.225, 3.721], [6.512, 1.366, 1.685], [6.374, 3.511, 3.938], [5.163, 5.274, 0.174], [10.683, 9.885, 7.455], [1.462, 8.355, 8.773]], "N": [[0.78, 5.393, 2.649], [6.535, 4.737, 10.054], [0.415, 9.768, 9.27], [9.169, 6.455, 3.303], [6.975, 9.025, 1.376], [6.358, 2.049, 9.444], [9.428, 1.574, 4.894], [10.334, 2.94, 1.8], [2.538, 4.243, 9.48], [0.873, 0.216, 3.739], [0.609, 7.333, 4.309], [0.705, 2.579, 5.342], [10.364, 3.055, 7.378], [7.95, 3.93, 3.098], [9.947, 5.556, 8.589], [2.307, 2.196, 7.544], [1.01, 8.429, 6.989], [7.607, 2.547, 0.829], [1.202, 6.804, 9.76], [3.566, 2.043, 10.014], [5.68, 6.493, 1.609], [5.943, 6.027, 7.223], [4.11, 3.924, 0.931], [4.99, 10.76, 9.15], [4.708, 4.423, 3.583], [7.528, 0.423, 2.97], [10.355, 5.329, 0.365], [0.327, 0.402, 6.676], [9.883, 9.207, 5.743], [5.272, 7.0, 4.513]], "O": [[8.905, 3.127, 9.697], [6.786, 2.19, 5.092], [7.454, 7.887, 6.008], [9.701, 4.531, 5.188], [9.684, 7.748, 10.17], [4.277, 8.294, 6.672], [10.844, 8.042, 1.846], [7.61, 10.664, 5.618], [4.46, 8.867, 0.348], [9.459, 10.439, 11.007], [7.827, 4.044, 7.564], [5.34, 0.716, 0.628], [3.189, 8.891, 4.486], [5.592, 8.083, 9.147], [1.301, 0.352, 1.149], [3.246, 10.669, 2.622], [1.455, 3.397, 0.65], [7.228, 5.312, 4.968], [3.972, 0.312, 5.163], [8.086, 9.015, 3.71], [3.323, 6.736, 2.707], [3.068, 8.906, 9.251], [3.119, 6.363, 8.064], [5.49, 2.277, 2.813], [4.624, 3.504, 7.685], [9.038, 9.628, 8.418], [5.471, 9.733, 3.539], [2.821, 6.304, 5.313], [2.854, 2.22, 2.805], [3.893, 6.301, 10.536]], "Si": [[5.073, 1.145, 10.113], [0.24, 8.321, 5.537], [3.338, 2.999, 8.574], [2.896, 3.356, 10.932], [6.423, 6.547, 5.698], [9.916, 9.418, 9.866], [2.668, 5.925, 9.568], [0.232, 4.329, 1.398], [8.632, 5.14, 4.084], [0.111, 0.939, 4.989], [4.784, 6.105, 3.099], [4.172, 3.205, 2.425], [1.986, 0.721, 2.57], [8.74, 3.17, 1.861], [6.945, 9.831, 2.846], [7.299, 3.142, 10.287], [9.261, 4.016, 8.341], [10.623, 6.218, 10.024], [0.751, 2.047, 7.041], [5.629, 8.14, 1.19], [4.594, 9.26, 9.726], [3.841, 7.612, 5.269], [10.752, 6.8, 2.914], [8.276, 9.142, 5.306], [10.087, 3.03, 5.615], [3.993, 10.244, 4.005], [7.812, 1.008, 4.61]], "Sr": [[7.942, 7.17, 8.411], [1.981, 8.846, 0.898], [8.353, 6.747, 1.082], [10.018, 10.311, 2.302], [7.219, 0.313, 8.044], [10.896, 1.535, 10.678], [2.972, 10.564, 7.244], [0.975, 5.548, 6.974], [3.497, 2.658, 5.377]]}}, "run_times": ["melt and quench on the learned potential PET-MAD-S 1.6 (with VASP's single points, to correct its pressure), 6 runs (97 to 104 atoms): 7,585 to 8,582 s each on 4 vCPUs (AMD EPYC).", "r²SCAN+rVV10 relaxation in VASP, 6 runs (97 to 104 atoms): 243 to 421 s each on 16 vCPUs (AMD EPYC, Intel Xeon).", "r²SCAN response to a field in VASP, 4 runs (97 to 104 atoms): 1,049 to 1,570 s each on 16 vCPUs (AMD EPYC, Intel Xeon).", "r²SCAN+rVV10 force constants in VASP, 4 runs (97 to 104 atoms): 367 to 631 s each on 16 vCPUs (AMD EPYC, Intel Xeon).", "r²SCAN+rVV10 elastic constants in VASP, 6 runs (97 to 104 atoms): 564 to 1,156 s each on 16 vCPUs (AMD EPYC, Intel Xeon).", "HSE06 levels in VASP, 4 runs (97 to 104 atoms): 168 to 222 s each on 16 vCPUs (AMD EPYC).", "r²SCAN optical spectrum in VASP, 4 runs (97 to 104 atoms): 335 to 872 s each on 16 vCPUs (AMD EPYC, Intel Xeon)."]}